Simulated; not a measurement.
{"formula": "Nb2Fe3Ru", "space_group": "R-3m", "property": "plasma frequency and Fermi velocity", "method": {"name": "r²SCAN", "program": "The DFT code and BoltzTraP2 26.3.1", "known_error": "In our tests on 28 metals, its plasma frequencies missed the measured ones by 13% in the median and were mostly too high, most of all in the magnets Fe and FeSn, at 1.7 and 2.6 times the measured."}, "notes": ["BoltzTraP2 interpolated the bands from 6944 irreducible k-points. The sums over the Fermi surface are at 300 K, without spin–orbit coupling. The plasma frequency is Drude's, unscreened. All electrons are taken to have one mean free path λ, which isn't calculated. Correlations that make electrons heavier are left out.", "These are the figures of the magnetic order that is given, and can change much with that order.", "The remaining notes are on the crystal's structure and ground state.", "r²SCAN puts the magnetic metals Cr, Fe and Co too low in energy beside many of their compounds, so one that has been made can seem unstable, most of all where that element is among its competing phases.", "r²SCAN can give a metal moments that are too large, or that the real one lacks, and can choose the wrong order."], "values": {"plasma_frequency_eV": 2.23, "rms_fermi_velocity_1e5_m_per_s": 1.82, "resistivity_times_mean_free_path_1e-16_ohm_m2": 21.1, "lowest_plasma_frequency_eV": 2.06, "highest_plasma_frequency_eV": 2.31, "resistivity_times_mean_free_path_along_best_axis_1e-16_ohm_m2": 19.4, "resistivity_times_mean_free_path_along_worst_axis_1e-16_ohm_m2": 25.7}, "structure": {"cell": {"a": 4.871, "c": 12.431}, "sites": [["Nb", "6c", 0, 0, 0.3732], ["Fe", "9d", 0.5, 0, 0.5], ["Ru", "3a", 0, 0, 0]], "relaxed_in": "r²SCAN", "starting_structure": "a calculated one from the Alexandria database"}, "ground_state": {"method": "r²SCAN", "program": "dft", "energy_above_hull_meV_per_atom": 51, "magnetic_order": "antiferromagnetic"}, "notes_on_the_results": {"notes": ["The plasma frequency is 2.31 eV in the ab plane and 2.06 along c, with a root mean square of 2.23. On their own k-mesh, these sums have 0.81 states per eV and atom at the Fermi level.", "The resistivity times λ is 19.4 × 10⁻¹⁶ Ω m² in the ab plane and 25.7 along c, with a harmonic mean of 21.1."]}, "run_times": {"this_property": ["r²SCAN single point with band energies, 31 runs (12 atoms, 500 k-points, spin-polarised): from 17 s (bands at 58 k-points) to 47 s (bands at 463 k-points) on 16 vCPUs, summing to 17 min.", "BoltzTraP2, band interpolation and Boltzmann transport, 5 runs (12 atoms, 20 bands): from 7 s (58 irreducible k-points) to 49 s (2,480 irreducible k-points) on 4 vCPUs (AMD EPYC), summing to 85 s.", "BoltzTraP2, band interpolation and Boltzmann transport (12 atoms, 20 bands, 6,944 irreducible k-points): 3.0 min on 32 vCPUs (Intel Xeon).", "Together these used 6.2 vCPU-hours."]}}